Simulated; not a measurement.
{"formula": "ScTaCoRu", "space_group": "F-43m", "property": "orbital make-up of the electronic states", "method": {"name": "r²SCAN, with Löwdin's projections of the states", "program": "our DFT code", "known_error": "In our tests on 61 crystals, our DFT code and VASP agreed within 0.05 eV on a centre and 1 point on a share nine times in ten, but another choice of orbitals often changes a share by 10 to 60% of itself, and typically moves a centre by 0.1 eV, or by 0.3 for an early metal's d and 0.7 for a metal's p."}, "notes": ["Our DFT code projects the states on free atoms' orbitals, made orthogonal by Löwdin's method, and our own script averages over energy, so counts and shares are approximate.", "A shell's centre is the mean energy of the middle 80% of its filled states, over all its element's atoms, and its marks are the means around their 10% and 90% points. Its count includes its share of the bonds, so a formally empty shell has one too.", "Energies are from the Fermi level, and states are counted down to −12 eV, or −17 for Sc 3d and Ta 5d. A shell may have gaps between its marks, so its centre is a mean and needn't be a level. Weight in a distant band can pull a mark far out, and the centre too.", "Densities of states are of both spins, and are converged to about 5%, except beside narrow peaks and in dips. Those at the Fermi level are averaged over about 0.1 eV, so beside a steep edge they take in its tail.", "The rest of the states lies in shells that aren't named, such as most elements' outer s, or in no orbital, as between the atoms. Most metals' empty p shells aren't projected on, so their neighbours' counts and shares take in part of that weight.", "The d shell of Sc is wide enough to take in part of the neighbours' states, so its weight in the filled states and at the Fermi level can be too high.", "These states are calculated without spin–orbit coupling, which would split Ta 5d.", "The remaining notes are on the crystal's structure and ground state.", "r²SCAN puts the magnetic metals Cr, Fe and Co too low in energy beside many of their compounds, so one that has been made can seem unstable, most of all where that element is among its competing phases.", "r²SCAN can give a metal moments that are too large, or that the real one lacks, and can choose the wrong order."], "values": {"filled_shells": {"Sc 3d": {"electrons_per_atom": 1.9, "centre_eV": -2.57, "lower_mark_eV": -4.6, "upper_mark_eV": -0.8}, "Ta 5d": {"electrons_per_atom": 3.9, "centre_eV": -2.79, "lower_mark_eV": -4.4, "upper_mark_eV": -0.7}, "Co 3d": {"electrons_per_atom": 7.8, "centre_eV": -2.36, "lower_mark_eV": -3.9, "upper_mark_eV": -1.2}, "Ru 4d": {"electrons_per_atom": 7.4, "centre_eV": -2.96, "lower_mark_eV": -4.4, "upper_mark_eV": -1.5}}, "states_at_the_fermi_level_per_eV_per_atom": 0.33, "mean_states_per_eV_per_atom_in_ranges_from_the_fermi_level": {"−1.5 to 0 eV": 0.72, "−0.3 to 0 eV": 0.41, "0 to 0.3 eV": 0.4, "0 to 1.5 eV": 0.82}, "shares_at_the_fermi_level_percent": {"Ta 5d": 39, "Sc 3d": 17, "Co 3d": 15, "Ru 4d": 10, "the rest": 19}, "states_at_the_fermi_level_per_eV_per_atom_of_its_element": {"Sc 3d": 0.23, "Ta 5d": 0.51, "Co 3d": 0.19, "Ru 4d": 0.13}}, "structure": {"cell": {"a": 6.275}, "sites": [["Sc", "4a", 0, 0, 0], ["Ta", "4b", 0.5, 0.5, 0.5], ["Co", "4c", 0.25, 0.25, 0.25], ["Ru", "4d", 0.75, 0.75, 0.75]], "relaxed_in": "r²SCAN", "starting_structure": "a calculated one from the Alexandria database"}, "ground_state": {"method": "r²SCAN", "program": "our DFT code", "energy_above_hull_meV_per_atom": 55, "magnetic_order": "ferromagnetic"}, "notes_on_the_results": {"notes": ["Within 1.5 eV of the Fermi level the density of states, per eV and atom and averaged over about 0.1 eV, is highest (1.80) at +1.35 eV. Within 1.5 eV of the Fermi level it is lowest (0.32) at +0.05 eV."]}, "run_times": {"this_property": ["Our DFT code, r²SCAN single point with density of states (4 atoms, 10×10×10 k-mesh, 18×18×18 k-mesh for the density of states, spin-polarised): 74 s on 4 vCPUs (Intel Xeon)."]}}